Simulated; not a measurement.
{"formula": "Ti8NiZn3", "space_group": "P4/mmm", "property": "relaxed structure and formation energy", "method": {"name": "r²SCAN", "program": "dft", "known_error": "On alloys and other crystals with few anions or none in our tests, it missed measured formation enthalpies by 0.05 eV per atom and volumes by 1.5% on average. Its competing phases and elements may have used any of our builds. Put on one zero, their energies agreed within 0.13 meV per atom in nine of ten, but about one magnetic run in fifty ended in another state."}, "notes": ["A learned potential took the relaxation's first steps, and DFT finished it. No distortion of lower symmetry was looked for, except any that an order of spins or orbitals brings, so the crystal may be unstable against one.", "The hull is built from a list of measured and predicted phases of these elements, in the same method. Most of those were relaxed by a learned potential and then loosely by DFT, which in a few left the potential's cell as it was.", "In our tests the cohesive energies of 22 transition metals missed by 0.4 eV per atom on average, and a compound carries its elements' errors in proportion.", "The states at the Fermi level are averaged over about 0.1 eV.", "A label such as Ti1 counts that element's sites, in the structure's order.", "The formation energy is relative to ω-Ti (lower in r²SCAN than its usual form), ferromagnetic fcc Ni and hcp Zn.", "Our list of phases has no other structure of this formula, so none was compared."], "values": {"formation_energy_eV_per_atom": -0.208, "energy_above_hull_meV_per_atom": 1, "cohesive_energy_eV_per_atom": 4.09, "band_gap_eV": 0.0, "states_at_fermi_level_per_eV_per_atom": 0.84, "unenhanced_sommerfeld_coefficient_mJ_per_K2_per_mol_of_atoms": 1.99, "density_g_per_cm3": 5.63, "volume_Å3_per_atom": 15.66, "magnetic_order": "none", "dimensions_of_bonding": 3, "is_polar": false, "nearest_neighbours_Å": {"Ti–Ni": 2.62, "Ti–Zn": 2.75}, "neighbours": {"Ti1 and Ti2": "4 Zn at 2.75 Å and 8 Ti at 2.80 to 3.00 Å", "Ti3": "4 Ni at 2.62 Å and 9 Ti (4 at 2.80, 4 at 3.00 and 1 at 3.06 Å)", "Ti4": "4 Zn at 2.75 Å and 9 Ti (4 at 2.81, 4 at 3.00 and 1 at 3.50 Å)", "Ni": "8 Ti at 2.62 Å and 4 Ni at 3.00 Å", "Zn1 and Zn2": "8 Ti at 2.75 Å and 4 Zn at 3.00 Å [cuboctahedron]"}, "lowest_mixture_of_other_formulas": [{"formula": "Ti2Zn", "space_group": "I4/mmm", "share_of_atoms": 0.5, "formation_energy_eV_per_atom": -0.18, "structure_is_from": "the Materials Project"}, {"formula": "Ti4NiZn", "space_group": "P4/mmm", "share_of_atoms": 0.5, "formation_energy_eV_per_atom": -0.236, "structure_is_from": "OQMD"}], "energy_above_that_mixture_meV_per_atom": 1}, "structure": {"cell": {"a": 2.997, "c": 20.922}, "sites": [["Ti", "2g", 0, 0, 0.1607], ["Ti", "2g", 0, 0, 0.328], ["Ti", "2h", 0.5, 0.5, 0.0732], ["Ti", "2h", 0.5, 0.5, 0.4164], ["Ni", "1a", 0, 0, 0], ["Zn", "1b", 0, 0, 0.5], ["Zn", "2h", 0.5, 0.5, 0.2442]], "relaxed_in": "r²SCAN", "before_relaxation": {"source": "a calculated one, made by putting other elements into a structure from the Materials Project or the Crystallography Open Database and relaxing it with the learned potential PET-OMat", "space_group": "P4/mmm", "cell": {"a": 2.999, "c": 21.256}, "sites": [["Ti", "2g", 0, 0, 0.1593], ["Ti", "2g", 0, 0, 0.3279], ["Ti", "2h", 0.5, 0.5, 0.0728], ["Ti", "2h", 0.5, 0.5, 0.4154], ["Ni", "1a", 0, 0, 0], ["Zn", "1b", 0, 0, 0.5], ["Zn", "2h", 0.5, 0.5, 0.2433]]}}, "notes_on_the_results": {"notes": ["The relaxed crystal is itself among the listed phases, one built by analogy with a form of Ti₈NiCu₃.", "No lower state came from starting with parallel or opposed spins."]}, "run_times": {"relaxation_and_ground_state": ["The learned potential PET-OMat, first guess at the structure, which DFT may not use (12 atoms): 18 s on 4 vCPUs (AMD EPYC).", "r²SCAN single point, 14 runs (12 atoms): from 10 s (196 k-points, light settings) to 50 s (162 k-points, spin-polarised, light settings) on 4 vCPUs, summing to 5.3 min.", "r²SCAN single point (24 atoms, 98 k-points, spin-polarised, light settings): 32 s on 16 vCPUs (Intel Xeon).", "r²SCAN relaxation (12 atoms, 196 k-points, 5 steps): 48 s on 4 vCPUs (Intel Xeon Platinum 8375C).", "r²SCAN single point with band energies (12 atoms, 242 k-points, bands at 147 k-points): 12 s on 16 vCPUs (Intel Xeon).", "Together these used 38 vCPU-minutes."]}}